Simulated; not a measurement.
{"formula": "La21Mn8C12Bi7", "space_group": "Fm-3m", "property": "vacancy", "of": {"defect": "Bi vacancy", "site": ["Bi", "4b", 0.5, 0.5, 0.5], "charge": 0}, "method": {"name": "r²SCAN supercell, relaxed in a fixed cell", "program": "dft", "known_error": "In 25 pure metals the vacancy's energy was 0.3 eV from the measured one on average and up to 1.1 eV off; no alloy or metallic compound was checked, and of magnetic compounds only two oxides, whose O vacancies were 0.3 and 0.9 eV too high."}, "notes": ["It is in an antiferromagnetic supercell of 48 atoms that repeats every 11.8 Å.", "In the compound the chemical potential of Bi is at most its element's, and wherever it is lower, the vacancy costs less by as much.", "An element's sites are numbered in the order in which the structure lists them.", "The values leave out spin–orbit coupling.", "The remaining notes are on the crystal's structure and ground state.", "r²SCAN can give a metal moments that are too large, or that the real one lacks, and can choose the wrong order."], "caution": "The crystal's structure or ground state is in some doubt; see the notes after the results.", "structure": {"cell": {"a": 16.755}, "sites": [["La", "4a", 0, 0, 0], ["La", "32f", 0.1383, 0.1383, 0.1383], ["La", "48i", 0.5, 0.1713, 0.1713], ["Mn", "32f", 0.306, 0.306, 0.306], ["C", "48g", 0.1046, 0.25, 0.25], ["Bi", "4b", 0.5, 0.5, 0.5], ["Bi", "24e", 0.2066, 0, 0]], "relaxed_in": "r²SCAN", "starting_structure": "a measured one from the Crystallography Open Database"}, "values": {"formation_energy_with_its_atom_put_in_its_element_eV": 3.17, "the_same_with_no_atom_moved_eV": 3.28, "element_as": "rhombohedral Bi (space group R-3m)", "change_of_net_moment_muB": 0.0}, "ground_state": {"method": "r²SCAN", "program": "dft", "energy_above_hull_meV_per_atom": 0, "magnetic_order": "antiferromagnetic"}, "notes_on_the_results": {"notes": ["Of the sites that DFT relaxed, the cheapest is Bi1.", "Relaxing moves the nearest atoms: 12 La by 0.04 Å outwards.", "A learned potential (PET-OMat) gave DFT its first guesses, and found no other low minimum by pushing the atoms around this vacancy. Also relaxed: Bi2, 0.89 eV higher (its largest move is Bi's 0.16 Å). That comparison is only on the relaxation's coarser k-points.", "The remaining notes are on the crystal's structure and ground state.", "In its magnetic order, a distortion shifts atoms by up to 0.09 Å, which is averaged out in the structure that is given."]}, "run_times": {"this_property": ["The learned potential PET-OMat, relaxations of a supercell with a vacancy (47 atoms, 2 defect positions): 40 s on 16 vCPUs (AMD EPYC).", "r²SCAN relaxation in a fixed cell, 3 runs (16 k-points, spin-polarised): from 90 s (47 atoms, 6 steps) to 3.8 min (47 atoms, 5 steps) on 16 vCPUs (AMD EPYC), summing to 7.1 min.", "r²SCAN single point, 5 runs (spin-polarised): from 44 s (48 atoms, 16 k-points) to 4.7 min (47 atoms, 5×5×5 k-mesh) on 16 vCPUs (AMD EPYC), summing to 13 min.", "Together these used 5.6 vCPU-hours.", "Its runs, timed or not, include those on the perfect crystal, but not any shared ones behind its element's energy."]}}